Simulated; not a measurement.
{"formula": "CuGaSe2", "space_group": "I-42d", "property": "lattice thermal conductivity", "of": {"temperature_K": 600}, "method": {"name": "the phonons' Boltzmann equation with three-phonon, four-phonon and isotope scattering, and wave-like tunnelling between branches, on forces from r²SCAN", "program": "The DFT code, phono3py 4.13 and FourPhonon 1.3, with our own scripts for the force constants", "known_error": "In our test of r²SCAN near 300 K on 7 crystals with such strongly damped phonons, it was typically a factor of 1.4 from the measured value, and mostly too low."}, "notes": ["The conductivity is a mean over directions, for the perfect lattice as it is at 0 K, whether or not that survives to this temperature.", "The strongest bonds set the cubic forces' share, which says little of a loosely held atom.", "The carriers' medians are weighted by the heat that each mode carries, and that of the free path needn't be the product of the other two. These medians follow whichever modes still carry the heat, so more scattering can raise them.", "Branches are counted from the lowest at each wavevector.", "The phonons' mesh has 1,210 wavevectors, and a listed mode's share of the heat is that of all its equivalent wavevectors together. The modes nearest Γ also stand for the longer waves that the mesh misses, so their shares, and those of the lowest frequencies, depend on the mesh. The four-phonon rates are sampled at random, so the lifetime and share of a mode that is scattered mostly that way can be far off.", "Tunnelling between branches is in the conductivity, and is left out of the shares of the heat and of the medians. Tunnelling isn't calculated again for any figure in grains, with one isotope or without four-phonon scattering.", "The grains' walls are taken to scatter every phonon.", "Wavevectors q are in the reciprocal axes of the conventional cell.", "The remaining notes are on the crystal's structure and ground state.", "r²SCAN puts Cu's and Ag's filled d levels too high, so such a compound's gap is typically 0.6 to 1.1 eV too narrow, and can close."], "caution": "Some of these results are doubtful; see the notes after them.", "structure": {"cell": {"a": 5.608, "c": 11.097}, "sites": [["Cu", "4a", 0, 0, 0], ["Ga", "4b", 0, 0, 0.5], ["Se", "8d", 0.2464, 0.25, 0.125]], "relaxed_in": "r²SCAN", "starting_structure": "a measured one from the Crystallography Open Database"}, "values": {"conductivity_W_per_m_K": 3.6, "conductivity_by_axis_W_per_m_K": {"a": 3.5, "b": 3.5, "c": 3.8}, "isotopically_pure_conductivity_W_per_m_K": 3.6, "conductivity_in_100_nm_grains_W_per_m_K": 1.8, "lattice_thermal_diffusivity_mm2_per_s": 1.9, "isochoric_heat_capacity_MJ_per_m3_K": 1.87, "heat_carriers": {"median_free_path_nm": 110, "median_speed_km_per_s": 2.5, "median_lifetime_ps": 49, "percent_of_heat_capacity_that_carries_half_the_heat": 0.31}, "frequency_below_which_heat_is_carried_cm-1": {"50%": 28, "90%": 74}, "percent_of_heat_by_frequency_cm-1": {"0 to 20": 19, "20 to 30": 36, "30 to 40": 14, "40 to 50": 9, "50 to 60": 7, "60 to 70": 3, "70 to 80": 3, "80 to 90": 2, "90 to 100": 1, "over 100": 5}, "percent_of_heat_by_branch": {"1": 36, "2": 29, "3": 22, "4": 1, "5": 2, "6": 2, "7 to 24": 8}, "modes_that_carry_the_most_heat": [{"branch": 3, "at": "q = (1/11, 0, 0)", "equivalent_wavevectors": 4, "frequency_cm-1": 23, "speed_km_per_s": 4.1, "lifetime_ps": 110, "percent_of_heat": 7.3}, {"branch": 2, "at": "q = (1/11, 0, 1/5)", "equivalent_wavevectors": 8, "frequency_cm-1": 22, "speed_km_per_s": 2.7, "lifetime_ps": 89, "percent_of_heat": 4.7}, {"branch": 1, "at": "q = (1/11, 0, 1/5)", "equivalent_wavevectors": 8, "frequency_cm-1": 15, "speed_km_per_s": 1.8, "lifetime_ps": 180, "percent_of_heat": 4.3}, {"branch": 1, "at": "q = (1/11, 0, 0)", "equivalent_wavevectors": 4, "frequency_cm-1": 15, "speed_km_per_s": 2.7, "lifetime_ps": 140, "percent_of_heat": 4.2}, {"branch": 2, "at": "q = (1/11, 0, 0)", "equivalent_wavevectors": 4, "frequency_cm-1": 15, "speed_km_per_s": 2.7, "lifetime_ps": 140, "percent_of_heat": 4.2}, {"branch": 3, "at": "q = (0, 0, 1/5)", "equivalent_wavevectors": 2, "frequency_cm-1": 25, "speed_km_per_s": 4.1, "lifetime_ps": 110, "percent_of_heat": 4.1}, {"branch": 3, "at": "q = (1/11, 0, 1/5)", "equivalent_wavevectors": 8, "frequency_cm-1": 37, "speed_km_per_s": 4.4, "lifetime_ps": 25, "percent_of_heat": 3.5}, {"branch": 2, "at": "q = (1/11, 1/11, 1/5)", "equivalent_wavevectors": 8, "frequency_cm-1": 21, "speed_km_per_s": 2.1, "lifetime_ps": 100, "percent_of_heat": 3.0}], "heat_capacity_weighted_anharmonic_linewidth_percent_of_frequency": 4.4, "that_linewidth_without_four_phonon_scattering_percent": 2.5, "cubic_forces_at_classical_thermal_displacements_percent_of_harmonic": 30, "four_phonon_percent_of_heat_carrying_phonons_scattering": 26, "tunnelling_percent_of_conductivity": 5}, "ground_state": {"method": "r²SCAN", "program": "dft", "energy_above_hull_meV_per_atom": 0, "magnetic_order": "none"}, "notes_on_the_results": {"notes": ["The force constants were fitted to the forces in 140 randomly displaced supercells, without the long-range forces of Born charges, which couldn't be calculated.", "The conductivity would be 36% higher without four-phonon scattering, and 1% lower in the relaxation-time approximation.", "Our own correction for the longest sound waves, which phono3py's mesh samples poorly, gives 18% of the conductivity.", "At 600 K its phonons are strongly damped. Heat then also shifts their frequencies, which is left out, and can change the value by a third or more.", "A separate calculation of its harmonic spectrum, by frozen waves, found no imaginary mode at its own wavevectors."]}, "run_times": {"this_property": ["Drawing of randomly displaced supercells: 1 s on 4 vCPUs (Intel Xeon).", "r²SCAN single point, 54 runs: from 15 s (40 atoms, 2×2×2 k-mesh) to 99 s (40 atoms, 9 k-points) on 16 vCPUs, summing to 36 min.", "r²SCAN single point, 90 runs: from 25 s (24 atoms, 12 k-points) to 2.5 min (32 atoms, 12 k-points) on 4 vCPUs, summing to 2.0 h.", "r²SCAN DFPT permittivity and Born charges with their ground state, 2 runs (8 atoms): 7.2 min (245 k-points, 672-point k-mesh for the field's response in a reduced basis) and 8.6 min (864 k-points, 1,728-point k-mesh for the field's response in a reduced basis) on 16 vCPUs (AMD EPYC).", "phono3py and FourPhonon, phonon Boltzmann transport with three-phonon scattering and randomly sampled four-phonon processes, after a fit of force constants to given forces (8 atoms, 1,210 three-phonon q-points): 3.6 min on 16 vCPUs (AMD EPYC).", "Together these used 23 vCPU-hours."]}}